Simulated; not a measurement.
{"formula": "TaBS", "space_group": "R-3m", "property": "Bader charges", "method": {"name": "r²SCAN+rVV10, with Bader's analysis of the density", "program": "our DFT code", "known_error": "In our tests on over 100 crystals, our DFT code's and VASP's mean charges of an element differed by 0.01 e in the median, and by about 0.3 e at most, in perchlorates, where our DFT code's match a calculation with all the electrons."}, "notes": ["A Bader charge is not an oxidation state: in a salt it's usually smaller, and in an alloy it also counts how the atoms share the space.", "Our own script averages the atoms' charges, and gives any maximum of the density on a bond between two like atoms of a non-metal or metalloid to those atoms.", "Electrons between the atoms, as in an electride, count as an atom's unless the density has a maximum there.", "The values leave out spin–orbit coupling."], "caution": "The crystal's structure or ground state is in some doubt; see the notes after the results.", "values": {"mean_charges_e": {"Ta": 1.72, "B": -0.86, "S": -0.87}, "mean_basin_volumes_Å3": {"Ta": 11.5, "B": 8.6, "S": 21.9}}, "structure": {"cell": {"a": 3.196, "c": 28.48}, "sites": [["Ta", "6c", 0, 0, 0.0551], ["B", "6c", 0, 0, 0.3337], ["S", "6c", 0, 0, 0.2211]], "relaxed_in": "r²SCAN+rVV10", "starting_structure": "a calculated one from the Open Quantum Materials Database"}, "ground_state": {"method": "r²SCAN+rVV10", "program": "our DFT code", "energy_above_hull_meV_per_atom": 17, "magnetic_order": "none"}, "notes_on_the_results": {"notes": ["The remaining notes are on the crystal's structure and ground state.", "The crystal lies 17 meV per atom above another structure of this formula, one from our own calculations in space group R3m."]}, "run_times": {"this_property": ["Our DFT code, r²SCAN+rVV10 single point with Bader charges (6 atoms, 1,024 k-points): 16 s on 4 vCPUs (AMD EPYC)."]}}